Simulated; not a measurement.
{"formula": "RaGd2CoO5", "space_group": "Immm", "property": "effective masses", "method": {"name": "r²SCAN+U without spin–orbit coupling or phonons, as the bare bands' conductivity masses, averaged over each edge's carriers at 300 K", "program": "The DFT code and BoltzTraP2 26.3.1"}, "notes": ["A carrier's mass is the harmonic mean over directions.", "The distance to the next band is the least at one k-point, among the states within 0.1 eV of the edge.", "The masses are averaged over magnetic domains.", "The moments are held in their order, which a real crystal may have lost at 300 K. Another order, even of nearly the same energy, can halve or double a heavy mass.", "These masses can depend strongly on the U, and with the same U two codes differed by a quarter in one of our tests. Real carriers in such a crystal may hop as small polarons, which are left out.", "The remaining notes are on the crystal's structure and ground state.", "Nearly all the compounds of Ra from which the hull is built are copies of like elements' compounds, so a missing competing phase is likelier than usual.", "In our tests on oxides, the gap in r²SCAN with a U missed measured ones by 0.5 eV on average, and was about as often too wide as too narrow.", "r²SCAN+U can choose the wrong magnetic order, or give one to a crystal that really has none."], "caution": "Some of these results are doubtful; see the notes after them.", "structure": {"cell": {"a": 3.804, "b": 5.901, "c": 11.647}, "sites": [["Ra", "2a", 0, 0, 0], ["Gd", "4j", 0.5, 0, 0.2959], ["Co", "2c", 0.5, 0.5, 0], ["O", "2d", 0.5, 0, 0.5], ["O", "8l", 0, 0.2389, 0.3496]], "relaxed_in": "r²SCAN+U (U = 2.3 eV on Co)", "starting_structure": "a guess, made by putting other elements into another crystal's structure, with its cell estimated from like compounds, by learned potentials and a fit to DFT's volumes"}, "values": {"electron_mass_mₑ": 0.86, "electron_masses_by_direction_mₑ": {"along c": 0.64, "along a": 1.0, "along b": 1.1}, "electron_density_of_states_mass_mₑ": 0.84, "effective_density_of_conduction_states_at_300_K_per_cm3": 1.9e+19, "distance_to_the_next_conduction_band_of_its_spin_eV": 0.35, "hole_mass_mₑ": 5.7, "hole_masses_by_direction_mₑ": {"along a": 2.5, "along c": 11, "along b": 24}, "hole_density_of_states_mass_mₑ": 8.7, "effective_density_of_valence_states_at_300_K_per_cm3": 6.4e+20, "distance_to_the_next_valence_band_of_its_spin_eV": 0.17}, "ground_state": {"method": "r²SCAN+U", "program": "dft", "energy_above_hull_meV_per_atom": 0, "magnetic_order": "antiferromagnetic"}, "notes_on_the_results": {"notes": ["The magnetic cell is twice as large as the crystal's primitive cell. That folds the bands, so the next band can be the same one, brought from another wavevector."], "on_the_method": {"known_error": "We have no test on magnets or on bands as narrow as its holes', whose masses depend strongly on the functional and the U, and whose real carriers often hop as small polarons."}}, "run_times": {"this_property": ["r²SCAN+U single point with band energies, 5 runs (18 atoms, 200 k-points, spin-polarised): from 36 s (bands at 72 k-points) to 1.9 min (bands at 265 k-points) on 16 vCPUs, summing to 5.9 min.", "BoltzTraP2, band interpolation and Boltzmann transport (18 atoms, 10 bands, 464 irreducible k-points): 7 s on 4 vCPUs (Intel Xeon).", "Together these used 95 vCPU-minutes."]}}